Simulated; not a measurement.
{"material": "amorphous Si₇₀Sc₂₀Ti₁₀ oxide", "family": "silicate, aluminate and oxynitride glasses", "design": {"Al": 0, "Mg": 0, "Sr": 0, "La": 0, "Y": 0, "Sc": 20, "Ta": 0, "Ti": 10, "nitrogen": 0}, "nominal_atomic_percent": {"Si": 24.14, "Sc": 6.9, "Ti": 3.45, "O": 65.52}, "method": "A learned potential (a NEP fitted to r²SCAN) cooled 16 melts of about 401 atoms from 3900 K at 7 K/ps in LAMMPS. Anions were kept from pairing in the melts, and any percentage of N in the name is of the anions. The densities and neighbours are the potential's, at 300 K, over the 16 that stayed amorphous. The mean coordination counts the anions around a cation, which lie within 2.75 Å of Sc, 2.1 Å of Si and 2.55 Å of Ti. The neighbours are counted in the same way. The rest are means over small cells, which the potential quenched faster. r²SCAN in the DFT code relaxed the atoms without spin, in a cell whose volume the potential had set, and HSE06 was run on the result. A gap lies between a cell's highest filled and lowest empty levels at Γ, so tail and defect states count. The formation energy is from the elements' crystals and O₂ and N₂ molecules, with no correction. The quench is many orders of magnitude faster than any real melt's, and the glass has no hydrogen or pores, so a deposited film may be denser or lighter. This composition may crystallise or unmix when it is really melted.", "check_against_measurements": {"summary": "This method's density was compared with 56 measurements on bulk silicate, aluminate and oxynitride glasses, of which 23 were new after the potential's last refit. It was 4% low on average and 11% low at worst, in the only glass with Ta, and a change between two glasses was off by 3.7% (root mean square). Only one glass had Ti, and every one with nitrogen also had Mg, Sr, Sc, Y or La. The number density is the same quantity over the known mean mass, so it has the same errors. No deposited film was compared, and nor was any gap, formation energy or coordination number.", "properties": {"density": {"bar": "met", "least_change_taken_as_resolved": "8%"}, "number density": {"bar": "met", "least_change_taken_as_resolved": "8%"}}}, "density_g_per_cm3": {"mean": 2.476, "standard_error": 0.012}, "atoms_per_nm3": {"mean": 67.728, "standard_error": 0.328}, "mean_coordination": {"mean": 4.327, "standard_error": 0.007}, "formation_energy_ev_per_atom": {"mean": -3.064, "standard_error": 0.014}, "r2scan_gap_ev": {"mean": 3.272, "standard_error": 0.113}, "hse06_gap_ev": {"mean": 4.564, "standard_error": 0.113}, "each_glass_density_g_per_cm3": [2.4, 2.471, 2.554, 2.495, 2.433, 2.535, 2.528, 2.481, 2.389, 2.477, 2.479, 2.478, 2.53, 2.491, 2.448, 2.424], "neighbours": {"Sc": {"O": {"number": 5.329, "distance_angstrom": 2.137}}, "Si": {"O": {"number": 4.003, "distance_angstrom": 1.627}}, "Ti": {"O": {"number": 4.584, "distance_angstrom": 1.897}}}, "small_cells": {"asked": 6, "relaxed": 6, "with_hse06": 6, "whose_relaxation_ended_early": 0, "with_crystalline_order": 0}, "run_times": ["a learned potential's quench at 7 K/ps in LAMMPS, 4 melts to a run, 4 runs (400 to 403 atoms): 2,982 to 4,241 s each on 4 vCPUs (AMD EPYC, Intel Xeon).", "a learned potential's quench of 6 small cells in LAMMPS (81 atoms): 194 s on 4 vCPUs (AMD EPYC).", "r²SCAN relaxation, 6 runs (79 to 81 atoms): 46 to 138 s each on 16 vCPUs (Intel Xeon).", "r²SCAN single point, 6 runs (79 to 81 atoms): 8 to 16 s each on 16 vCPUs (Intel Xeon).", "HSE06 single point, 6 runs (79 to 81 atoms): 12 to 58 s each on 16 vCPUs (AMD EPYC, Intel Xeon)."]}